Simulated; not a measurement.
{"material": "amorphous SiO₂/largely crystalline HfO₂ with an oxide layer of 50% Ca and 50% Mg", "family": "dipole layers between amorphous silica and largely crystalline hafnia", "design": {"dopant": "Mg", "codopant": "Ca", "share": 50}, "added_cations_1e14_per_cm2": {"Ca": 3.63, "Mg": 3.63}, "method": "Learned potentials made this structure. NEP89 quenched the two films, and PET-MAD relaxed them, and then, with every mass set to 25 u, melted the middle of the stack at 5000 K, held it at 3200 K for 4.5 ps, cooled it to 1400 K in 9 ps and then to 100 K, and relaxed it. r²SCAN at 500 eV (PAW, Γ point, dipole correction) then relaxed it for up to 12 steps, towards 0.12 eV/Å. Atoms tagged 0 stayed where the potentials put them, and those tagged 2 moved as one body. The undoped stacks' and crystalline oxides' values were calculated beforehand in the DFT code, with the same PAW files. A threshold shift is the vacuum step of a blank, which is the same stack with a layer of HfO₂, less this stack's.", "check_against_measurements": "This method missed its check: for six elements, differences between mean shifts were 0.32 V off, where 0.25 was allowed and predicting no change gives 0.44. That supports a large change's direction, and not its size. The other quantities are unchecked. No measured shift was compared for Ca.", "limits": "There is no silicon channel, gate metal or fixed charge, and the layer was put at the interface by hand. The potentials have no explicit long-range electrostatics. PET-MAD's energies favour large dipoles more than r²SCAN's do, so it probably exaggerates differences between layers. The slab's free faces can set its gap. The melt's height is fixed by an assumed volume for each oxide, which the added thickness mostly repeats.", "note": "This is one small glass. Its step scatters from glass to glass by 0.6 to 1.2 V, depending on the layer, so only the mean of many is a prediction. A state's shares are as the DFT code divides it among the atoms, and another division would give other shares.", "zero_of_the_shifts": "The blank only adds HfO₂ to HfO₂, which should shift nothing, yet its vacuum step lies 0.26 ± 0.05 V from that of the stack with no layer, for an unknown cause. So the zero of these shifts is unsure by about that much, and those from the blank were mostly more negative than the measured ones.", "threshold_shift_of_all_cells_V": {"mean": -0.598, "standard_error": 0.076, "cells": 128, "mean_from_the_stack_with_no_layer": -0.333}, "r2SCAN": {"vacuum_step_hafnia_less_silica_eV": -1.842, "slab_gap_eV": 3.218, "highest_filled_state_shares": {"Si": 0.04, "O": 0.94, "Hf": 0.0, "Mg": 0.0, "Ca": 0.02}, "lowest_empty_state_shares": {"Si": 0.0, "O": 0.48, "Hf": 0.51, "Mg": 0.01, "Ca": 0.0}, "threshold_shift_V": 0.594, "largest_force_left_eV_per_angstrom": 0.074, "dopants": {"Ca": {"effective_coordination_number": 4.82, "oxygen_bond_angstrom": 2.324, "share_of_its_oxygens_on_Si": 0.53, "share_of_its_oxygens_on_Hf": 0.59}, "Mg": {"effective_coordination_number": 4.08, "oxygen_bond_angstrom": 2.016, "share_of_its_oxygens_on_Si": 0.29, "share_of_its_oxygens_on_Hf": 0.76}}, "Si_O_Si_bridges": 42, "oxygens_on_one_Si": 12, "O_O_bonds": 0}, "structure_from_the_learned_potentials": {"cell_angstrom": [10.5, 10.5, 28.0], "elements": "Si O O O O O O Si O Si O O Si O Si Si O O O O O O O Si O Si Si Si O Si O O Si O Si O O O Si Si O O O O O O Si Si O O O O O O Si Si O O O O O Si Si O O O O Si O Si O Si Hf O O Hf O O Hf Hf Hf O O Hf O O Hf O O O O O O Hf Hf O O Hf O O O O O O O O Hf O O Hf O O Hf Hf O O Hf O O O O O O Hf O Hf O O O Hf O O O Hf Hf Hf Hf O O O O O Hf Hf Mg O Ca Ca O O O Mg Ca O Mg O Mg Ca O O", "tags": "1110101010101110100110010101011000111110100101100001110011010011010000012111122211122211212122121112111211122212212212112221211112122121212122221111111111111111", "positions_angstrom": [[7.296, 3.913, 11.828], [2.407, 8.2, 11.956], [4.287, 7.738, 10.24], [4.388, 4.452, 6.001], [4.05, 4.14, 14.639], [7.135, 4.186, 5.934], [2.14, 1.222, 11.888], [8.097, 5.47, 6.309], [7.296, 2.316, 11.99], [2.338, 1.19, 5.745], [6.335, 1.3, 9.749], [5.652, 2.505, 7.378], [5.785, 7.744, 9.538], [6.777, 6.5, 9.909], [10.063, 4.978, 12.879], [0.326, 8.301, 8.37], [8.72, 8.065, 11.505], [5.387, 7.601, 7.978], [7.51, 8.94, 6.912], [9.047, 10.474, 10.474], [0.262, 4.272, 14.166], [2.685, 3.723, 7.713], [7.8, 0.941, 7.502], [1.717, 4.388, 10.616], [9.202, 10.196, 5.356], [6.267, 1.176, 11.394], [0.176, 9.542, 5.688], [2.773, 8.478, 13.541], [9.549, 5.746, 5.608], [3.294, 1.988, 11.096], [10.061, 6.595, 13.176], [5.148, 8.707, 5.716], [6.307, 1.23, 8.15], [0.181, 9.492, 7.302], [2.656, 7.535, 10.456], [5.887, 4.506, 12.454], [9.404, 8.239, 9.115], [2.493, 7.155, 14.397], [7.296, 5.223, 9.061], [5.132, 10.328, 5.973], [5.503, 6.3, 14.451], [1.743, 5.409, 5.773], [5.978, 4.854, 8.214], [2.928, 3.605, 11.426], [0.517, 6.892, 7.58], [3.334, 1.702, 9.489], [5.44, 4.752, 14.016], [0.481, 6.482, 6.006], [0.49, 7.967, 5.22], [2.345, 2.781, 5.287], [3.814, 0.568, 5.427], [6.841, 8.955, 9.806], [1.638, 8.34, 9.42], [0.411, 4.573, 11.563], [2.765, 4.144, 6.143], [6.256, 7.944, 6.648], [7.628, 4.186, 10.255], [6.517, 10.343, 12.182], [8.501, 5.274, 7.884], [4.74, 1.73, 11.737], [6.557, 0.323, 5.31], [7.849, 10.387, 6.241], [8.458, 9.033, 10.21], [2.259, 5.919, 10.321], [1.267, 0.123, 5.115], [1.254, 3.205, 9.527], [5.297, 0.058, 7.598], [2.272, 2.344, 8.458], [1.971, 1.234, 7.328], [5.749, 4.013, 6.824], [7.004, 6.656, 6.029], [9.101, 7.958, 13.042], [9.964, 2.111, 22.449], [5.163, 4.239, 17.644], [7.41, 3.821, 19.134], [1.302, 5.809, 18.604], [8.548, 8.947, 17.369], [3.566, 3.86, 22.876], [2.123, 7.358, 21.354], [4.714, 5.608, 22.442], [3.439, 3.458, 16.567], [4.321, 8.995, 13.879], [1.029, 10.47, 16.956], [9.962, 5.61, 22.458], [5.964, 5.609, 20.857], [6.006, 0.358, 22.824], [7.09, 3.818, 16.736], [9.836, 5.374, 18.525], [8.814, 7.361, 22.885], [6.749, 4.136, 14.847], [8.817, 0.367, 22.884], [4.976, 0.001, 18.286], [8.815, 3.859, 22.88], [4.713, 9.106, 22.448], [8.868, 7.008, 17.586], [0.713, 9.103, 20.873], [9.023, 3.473, 16.927], [6.015, 5.849, 18.78], [0.407, 7.405, 17.554], [0.757, 3.862, 22.822], [3.344, 8.92, 16.929], [2.232, 7.529, 19.29], [1.316, 3.764, 19.118], [3.241, 9.107, 21.06], [7.488, 7.098, 19.253], [10.012, 9.204, 13.577], [1.522, 1.603, 18.136], [8.493, 2.111, 21.06], [0.757, 0.36, 22.822], [7.379, 7.36, 21.351], [7.042, 5.902, 17.021], [3.566, 7.358, 22.875], [9.964, 9.11, 22.46], [3.886, 8.992, 18.863], [8.492, 9.112, 21.073], [3.238, 5.609, 21.059], [0.088, 10.354, 15.183], [0.72, 2.109, 20.867], [2.458, 5.336, 16.983], [7.262, 0.659, 19.106], [0.712, 5.613, 20.871], [3.244, 2.107, 21.066], [6.007, 3.865, 22.823], [5.557, 1.816, 18.79], [3.566, 0.356, 22.879], [3.991, 10.219, 15.554], [2.264, 10.492, 19.227], [2.088, 9.76, 14.367], [9.132, 6.412, 15.757], [7.38, 0.361, 21.356], [4.752, 7.241, 18.397], [8.491, 5.611, 21.07], [6.006, 7.355, 22.818], [7.467, 0.037, 17.046], [7.377, 3.862, 21.351], [9.515, 3.396, 18.904], [4.712, 2.108, 22.455], [6.409, 1.965, 16.988], [5.966, 2.115, 20.872], [6.026, 9.949, 15.664], [0.756, 7.361, 22.832], [5.967, 9.104, 20.866], [2.128, 3.858, 21.35], [2.129, 0.357, 21.352], [10.186, 2.83, 15.468], [3.564, 2.285, 18.214], [0.756, 6.232, 15.343], [2.274, 2.556, 13.746], [1.502, 2.81, 16.438], [7.733, 7.928, 13.886], [10.101, 1.622, 18.487], [7.395, 6.371, 14.962], [4.001, 6.857, 16.042], [8.893, 0.746, 15.875], [0.908, 9.081, 18.497], [3.666, 1.646, 15.476], [6.291, 9.23, 13.68], [0.011, 0.484, 11.944], [0.308, 1.47, 14.15], [8.512, 4.558, 12.704]]}, "structure_after_r2SCAN": {"cell_angstrom": [10.5, 10.5, 28.0], "elements": "Si O O O O O O Si O Si O O Si O Si Si O O O O O O O Si O Si Si Si O Si O O Si O Si O O O Si Si O O O O O O Si Si O O O O O O Si Si O O O O O Si Si O O O O Si O Si O Si Hf O O Hf O O Hf Hf Hf O O Hf O O Hf O O O O O O Hf Hf O O Hf O O O O O O O O Hf O O Hf O O Hf Hf O O Hf O O O O O O Hf O Hf O O O Hf O O O Hf Hf Hf Hf O O O O O Hf Hf Mg O Ca Ca O O O Mg Ca O Mg O Mg Ca O O", "tags": "1110101010101110100110010101011000111110100101100001110011010011010000012111122211122211212122121112111211122212212212112221211112122121212122221111111111111111", "positions_angstrom": [[7.233, 3.772, 11.735], [2.373, 8.111, 11.923], [4.26, 7.619, 10.224], [4.388, 4.452, 6.001], [3.898, 3.82, 14.467], [7.135, 4.186, 5.934], [2.23, 1.021, 11.741], [8.097, 5.47, 6.309], [7.322, 2.19, 11.96], [2.338, 1.19, 5.745], [6.346, 1.229, 9.745], [5.652, 2.505, 7.378], [5.773, 7.673, 9.542], [6.763, 6.433, 9.93], [9.974, 4.746, 12.784], [0.326, 8.301, 8.37], [8.784, 7.896, 11.402], [5.387, 7.601, 7.978], [7.51, 8.94, 6.912], [9.053, 10.368, 10.553], [0.145, 3.965, 14.032], [2.685, 3.723, 7.713], [7.8, 0.941, 7.502], [1.66, 4.281, 10.596], [9.202, 10.196, 5.356], [6.271, 1.07, 11.384], [0.176, 9.542, 5.688], [2.783, 8.229, 13.52], [9.549, 5.746, 5.608], [3.34, 1.918, 11.032], [10.063, 6.355, 13.069], [5.148, 8.707, 5.716], [6.307, 1.23, 8.15], [0.181, 9.492, 7.302], [2.631, 7.428, 10.435], [5.766, 4.31, 12.256], [9.377, 8.232, 9.049], [2.454, 6.853, 14.257], [7.305, 5.182, 9.054], [5.132, 10.328, 5.973], [5.444, 5.928, 14.328], [1.743, 5.409, 5.773], [5.978, 4.854, 8.214], [2.852, 3.49, 11.423], [0.517, 6.892, 7.58], [3.412, 1.737, 9.423], [5.289, 4.41, 13.827], [0.481, 6.482, 6.006], [0.49, 7.967, 5.22], [2.345, 2.781, 5.287], [3.814, 0.568, 5.427], [6.828, 8.884, 9.823], [1.608, 8.308, 9.452], [0.29, 4.404, 11.445], [2.765, 4.144, 6.143], [6.256, 7.944, 6.648], [7.629, 4.081, 10.191], [6.441, 10.223, 12.171], [8.501, 5.274, 7.884], [4.768, 1.695, 11.714], [6.557, 0.323, 5.31], [7.849, 10.387, 6.241], [8.449, 8.956, 10.196], [2.197, 5.825, 10.322], [1.267, 0.123, 5.115], [1.221, 3.118, 9.489], [5.297, 0.058, 7.598], [2.272, 2.344, 8.458], [1.971, 1.234, 7.328], [5.749, 4.013, 6.824], [7.004, 6.656, 6.029], [9.078, 7.683, 12.945], [9.856, 1.648, 22.262], [5.063, 3.889, 17.376], [7.271, 3.389, 18.954], [1.188, 5.396, 18.416], [8.655, 8.634, 17.254], [3.458, 3.397, 22.689], [2.016, 6.896, 21.167], [4.607, 5.145, 22.255], [3.322, 3.067, 16.427], [4.335, 8.675, 13.897], [0.96, 10.107, 16.855], [9.854, 5.147, 22.27], [5.856, 5.146, 20.67], [5.898, -0.105, 22.636], [6.942, 3.428, 16.468], [9.715, 5.016, 18.327], [8.706, 6.898, 22.697], [6.57, 3.667, 14.595], [8.71, -0.096, 22.697], [4.746, -0.387, 17.939], [8.707, 3.396, 22.692], [4.605, 8.643, 22.26], [8.783, 6.648, 17.383], [0.606, 8.641, 20.685], [8.891, 3.14, 16.684], [5.955, 5.417, 18.588], [0.337, 6.99, 17.363], [0.649, 3.399, 22.635], [3.218, 8.442, 16.778], [2.139, 7.098, 19.107], [1.156, 3.339, 18.916], [3.134, 8.644, 20.873], [7.404, 6.684, 19.061], [10.005, 8.866, 13.553], [1.385, 1.234, 18.04], [8.385, 1.648, 20.873], [0.65, -0.103, 22.635], [7.271, 6.898, 21.163], [7.001, 5.475, 16.834], [3.458, 6.895, 22.688], [9.857, 8.647, 22.272], [3.768, 8.537, 18.68], [8.384, 8.65, 20.886], [3.13, 5.146, 20.872], [0.108, 10.057, 15.051], [0.613, 1.646, 20.68], [2.329, 4.936, 16.808], [7.087, 0.151, 18.946], [0.604, 5.15, 20.683], [3.137, 1.644, 20.878], [5.899, 3.402, 22.635], [5.444, 1.359, 18.603], [3.459, -0.106, 22.691], [4.06, 9.879, 15.622], [2.157, 10.075, 19.072], [2.101, 9.501, 14.324], [9.043, 6.102, 15.548], [7.272, -0.102, 21.169], [4.679, 6.808, 18.251], [8.383, 5.149, 20.882], [5.898, 6.892, 22.631], [7.55, -0.29, 16.896], [7.269, 3.399, 21.163], [9.343, 3.045, 18.632], [4.605, 1.646, 22.268], [6.378, 1.561, 16.872], [5.859, 1.652, 20.685], [6.102, 9.592, 15.584], [0.648, 6.898, 22.645], [5.859, 8.642, 20.678], [2.02, 3.395, 21.162], [2.021, -0.106, 21.164], [10.071, 2.448, 15.247], [3.461, 1.945, 18.106], [0.7, 5.939, 15.197], [2.229, 2.226, 13.643], [1.391, 2.373, 16.29], [7.665, 7.62, 13.702], [9.926, 1.243, 18.311], [7.363, 5.974, 14.655], [3.936, 6.423, 15.896], [8.913, 0.491, 15.7], [0.773, 8.683, 18.314], [3.674, 1.291, 15.392], [6.273, 8.994, 13.588], [0.308, -0.089, 11.807], [0.314, 1.118, 13.942], [8.369, 4.5, 12.671]]}, "run_times": ["melt and quench of 2 cells with the learned potential PET-MAD, 64 runs (160 atoms): 2,110 to 10,808 s each on 4 vCPUs (AMD EPYC, Intel Xeon).", "r²SCAN relaxation, 128 runs (160 atoms): 82 to 822 s each on 16 vCPUs (AMD EPYC, Intel Xeon).", "HSE06 single point, 4 runs (160 atoms): 378 to 899 s each on 16 vCPUs (AMD EPYC, Intel Xeon)."]}